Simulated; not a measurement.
{"formula": "Mg2PdAu", "space_group": "Fm-3m", "property": "plasma frequency and Fermi velocity", "method": {"name": "r²SCAN", "program": "The DFT code and BoltzTraP2 26.3.1", "known_error": "In our tests on 28 metals, its plasma frequencies missed the measured ones by 13% in the median and were mostly too high, most of all in the magnets Fe and FeSn, at 1.7 and 2.6 times the measured."}, "notes": ["BoltzTraP2 interpolated the bands from 120 irreducible k-points. The sums over the Fermi surface are at 300 K, without spin–orbit coupling. The plasma frequency is Drude's, unscreened. All electrons are taken to have one mean free path λ, which isn't calculated. Correlations that make electrons heavier are left out."], "values": {"plasma_frequency_eV": 8.21, "rms_fermi_velocity_1e5_m_per_s": 11.9, "resistivity_times_mean_free_path_1e-16_ohm_m2": 8.82}, "structure": {"cell": {"a": 6.42}, "sites": [["Mg", "8c", 0.25, 0.25, 0.25], ["Pd", "4a", 0, 0, 0], ["Au", "4b", 0.5, 0.5, 0.5]], "relaxed_in": "r²SCAN", "starting_structure": "a calculated one from the Open Quantum Materials Database"}, "ground_state": {"method": "r²SCAN", "program": "dft", "energy_above_hull_meV_per_atom": 0, "magnetic_order": "none"}, "notes_on_the_results": {"notes": ["On their own k-mesh, these sums have 0.30 states per eV and atom at the Fermi level."]}, "run_times": {"this_property": ["r²SCAN single point with band energies, 3 runs (4 atoms, 9×9×9 k-mesh): from 6 s (bands at 47 k-points) to 10 s (bands at 320 k-points) on 4 vCPUs (AMD EPYC), summing to 23 s.", "BoltzTraP2, band interpolation and Boltzmann transport, 2 runs (4 atoms, 3 bands): 7 s (47 irreducible k-points) and 7 s (120 irreducible k-points) on 4 vCPUs (AMD EPYC).", "Together these used 2.5 vCPU-minutes."]}}